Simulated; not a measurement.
{"formula": "Sr2Fe3O3Se2", "space_group": "Pbam", "property": "lattice thermal conductivity", "of": {"temperature_K": 300}, "method": {"name": "the phonons' Boltzmann equation with three-phonon, four-phonon and isotope scattering but none by spins, and wave-like tunnelling between branches, on forces from r²SCAN", "program": "The DFT code, phono3py 4.13 and FourPhonon 1.3, with our own scripts for the force constants", "known_error": "In our test of r²SCAN near 300 K on 44 crystals that are bonded in three dimensions, it lay typically 13% above single crystals' measured values and 50% above polycrystals', and one in ten was off by a factor of 2. None of those was a metal or a magnet, or held hydrogen."}, "notes": ["The crystal is taken as perfectly ordered, and any mixing of its elements on one kind of site, as in a solid solution, would usually lower the conductivity, and greatly if their masses differ widely.", "The conductivity is a mean over directions, for the perfect lattice as it is at 0 K, whether or not that survives to this temperature.", "The force constants were fitted to the forces in 36 randomly displaced supercells, with Born charges found by perturbation theory with PBEsol+U, on the crystal as relaxed in that, with a U of 3.5 eV on Fe.", "The strongest bonds set the cubic forces' share, which says little of a loosely held atom.", "The carriers' medians are weighted by the heat that each mode carries, and that of the free path needn't be the product of the other two. These medians follow whichever modes still carry the heat, so more scattering can raise them.", "The carriers' speed along a direction is only its part that way, and the figures that name no direction are of the mean.", "Branches are counted from the lowest at each wavevector.", "The phonons' mesh has 385 wavevectors, and a listed mode's share of the heat is that of all its equivalent wavevectors together. The modes nearest Γ also stand for the longer waves that the mesh misses, so their shares, and those of the lowest frequencies, depend on the mesh. The four-phonon rates are sampled at random, so the lifetime and share of a mode that is scattered mostly that way can be far off.", "Tunnelling between branches is in the conductivity, and is left out of the shares of the heat and of the medians.", "An element's sites are numbered in the order in which the structure lists them.", "The heat capacity and the diffusivity too are the vibrations' alone.", "Wavevectors q are in the reciprocal axes of the conventional cell.", "The remaining notes are on the crystal's structure and ground state.", "r²SCAN can choose the wrong magnetic order, or give one to a crystal that really has none.", "r²SCAN puts the magnetic metals Cr, Fe and Co too low in energy beside many of their compounds, so this crystal's energy above the hull may be too high."], "caution": "The crystal's structure or ground state is in some doubt; see the notes after the results.", "values": {"conductivity_W_per_m_K": 2.3, "conductivity_by_axis_W_per_m_K": {"a": 2.0, "b": 1.4, "c": 3.6}, "isotopically_pure_conductivity_W_per_m_K": 2.4, "conductivity_in_100_nm_grains_W_per_m_K": 2.0, "conductivity_by_axis_within_one_100_nm_grain_W_per_m_K": {"a": 1.6, "b": 1.1, "c": 3.2}, "frequency_below_which_heat_is_carried_in_100_nm_grains_cm-1": {"50%": 76, "90%": 232}, "percent_of_heat_by_the_lowest_three_branches_in_100_nm_grains": 44, "lattice_thermal_diffusivity_mm2_per_s": 0.99, "isochoric_heat_capacity_MJ_per_m3_K": 2.36, "heat_carriers": {"median_free_path_nm": 9.0, "median_speed_km_per_s": 2.4, "median_lifetime_ps": 3.6, "percent_of_heat_capacity_that_carries_half_the_heat": 1.4}, "heat_carriers_along_the_best_direction": {"median_speed_km_per_s": 2.2, "median_lifetime_ps": 2.9, "percent_of_heat_capacity_that_carries_half_the_heat": 1.7}, "heat_carriers_along_the_worst_direction": {"median_speed_km_per_s": 1.9, "median_lifetime_ps": 5.1, "percent_of_heat_capacity_that_carries_half_the_heat": 0.38}, "frequency_below_which_heat_is_carried_cm-1": {"50%": 62, "90%": 215}, "percent_of_heat_by_frequency_cm-1": {"0 to 50": 39, "50 to 100": 32, "100 to 150": 11, "150 to 200": 7, "200 to 250": 4, "250 to 300": 3, "over 300": 4}, "percent_of_heat_by_branch": {"1": 17, "2": 19, "3": 17, "4": 6, "5": 2, "6": 3, "7 to 60": 36}, "modes_that_carry_the_most_heat": [{"branch": 3, "at": "q = (1/7, 0, 0)", "equivalent_wavevectors": 2, "frequency_cm-1": 27, "speed_km_per_s": 4.4, "lifetime_ps": 32, "percent_of_heat": 3.3}, {"branch": 3, "at": "q = (0, 0, 1/11)", "equivalent_wavevectors": 2, "frequency_cm-1": 44, "speed_km_per_s": 5.4, "lifetime_ps": 13, "percent_of_heat": 2.9}, {"branch": 3, "at": "q = (1/7, 1/5, 0)", "equivalent_wavevectors": 4, "frequency_cm-1": 39, "speed_km_per_s": 4.2, "lifetime_ps": 12, "percent_of_heat": 2.2}, {"branch": 2, "at": "q = (1/7, 0, 0)", "equivalent_wavevectors": 2, "frequency_cm-1": 21, "speed_km_per_s": 3.3, "lifetime_ps": 37, "percent_of_heat": 2.2}, {"branch": 3, "at": "q = (0, 1/5, 1/11)", "equivalent_wavevectors": 4, "frequency_cm-1": 53, "speed_km_per_s": 4.9, "lifetime_ps": 6.5, "percent_of_heat": 1.8}, {"branch": 2, "at": "q = (0, 0, 1/11)", "equivalent_wavevectors": 2, "frequency_cm-1": 25, "speed_km_per_s": 3.3, "lifetime_ps": 22, "percent_of_heat": 1.8}, {"branch": 1, "at": "q = (1/7, 0, 1/11)", "equivalent_wavevectors": 4, "frequency_cm-1": 23, "speed_km_per_s": 2.6, "lifetime_ps": 22, "percent_of_heat": 1.8}, {"branch": 2, "at": "q = (0, 1/5, 1/11)", "equivalent_wavevectors": 4, "frequency_cm-1": 30, "speed_km_per_s": 3.1, "lifetime_ps": 15, "percent_of_heat": 1.6}], "heat_capacity_weighted_anharmonic_linewidth_percent_of_frequency": 3.0, "cubic_forces_at_classical_thermal_displacements_percent_of_harmonic": 20, "four_phonon_percent_of_heat_carrying_phonons_scattering": 16, "tunnelling_percent_of_conductivity": 15}, "structure": {"cell": {"a": 7.81, "b": 10.266, "c": 3.947}, "sites": [["Sr", "4g", 0.0914, 0.3493, 0], ["Fe", "2a", 0, 0, 0], ["Fe", "4h", 0.2435, 0.5868, 0.5], ["O", "2d", 0, 0.5, 0.5], ["O", "4g", 0.2329, 0.0824, 0], ["Se", "4h", 0.0988, 0.8348, 0.5]], "relaxed_in": "r²SCAN", "starting_structure": "a calculated one from the Open Quantum Materials Database"}, "ground_state": {"method": "r²SCAN", "program": "dft", "energy_above_hull_meV_per_atom": 101, "magnetic_order": "antiferromagnetic"}, "notes_on_the_results": {"notes": ["The forces are those of the antiferromagnetic state that was calculated, at 0 K. Its spins then have less symmetry than the crystal, so the fit averages the force constants over their domains, and misses the harmonic forces by 2.4%. Heat that the spins carry is left out, and so is their scattering of phonons. That scattering would lower the lattice's part, above all where the spins are disordered. In our test at 300 K, MnF₂, MnO and MnTe, and NiO and Fe₂O₃ with a U, came out at 0.7 to 1.4 times their measured conductivities, but Cr₂O₃ at 3.4 times.", "The conductivity would be 19% higher without four-phonon scattering, and unchanged in the relaxation-time approximation.", "Our own correction for the longest sound waves, which phono3py's mesh samples poorly, gives 11% of the conductivity.", "The grains' walls are taken to scatter every phonon. The conductivity in grains includes 0.35 W/(m K) of tunnelling, which was calculated again with the walls' scattering added to the modes' widths. The values by axis within one grain include tunnelling.", "Tunnelling isn't calculated again for the mean values without four-phonon scattering and with one isotope of each element, but is held at 0.35 W/(m K).", "By the fitted force constants, the lowest optical mode at Γ is 44 cm⁻¹, with 35% of its kinetic energy on Fe (21% on Fe2 and 13% on Fe1), 30% on Sr, 25% on Se and 10% on O; and the lowest mode of the waves that double the cell, at q = (0, 1/2, 0), is 38 cm⁻¹, moving the atoms mostly along a, with 33% of its kinetic energy on Fe (22% on Fe2 and 11% on Fe1), 32% on Sr and 26% on Se. Under 40 cm⁻¹ the fit can be off by tens of cm⁻¹, and can hide a weak instability. A mode can be low because its atoms are heavy, so these shares needn't show which atom is held most loosely.", "A separate calculation of its harmonic spectrum, by frozen waves, found no imaginary mode at its own wavevectors.", "The remaining notes are on the crystal's structure and ground state.", "In its magnetic order, a distortion shifts atoms by up to 0.04 Å, which is averaged out in the structure that is given.", "Without a U, the gap in r²SCAN of a compound with moments on an open d shell can be several times too narrow."]}, "run_times": {"this_property": ["Drawing of randomly displaced supercells: 3 s on 4 vCPUs (Intel Xeon).", "r²SCAN single point, 38 runs (spin-polarised): from 83 s (160 atoms, 2 k-points) to 13 min (200 atoms, 2×2×2 k-mesh) on 16 vCPUs (AMD EPYC), summing to 2.5 h.", "r²SCAN single point, 2 runs (200 atoms, 9 k-points, spin-polarised): 6.9 to 8.3 min each on 32 vCPUs (AMD EPYC).", "PBEsol+U single point, 3 runs (40 atoms, spin-polarised): from 22 s (18 k-points) to 62 s (60 k-points) on 16 vCPUs (AMD EPYC), summing to 1.8 min.", "PBEsol+U search for the lowest filling of the orbitals (40 atoms, 9 k-points, spin-polarised, light settings): 87 s on 16 vCPUs (AMD EPYC).", "PBEsol+U relaxation (40 atoms, 18 k-points, spin-polarised, 5 steps): 47 s on 16 vCPUs (AMD EPYC).", "PBEsol+U single point with band energies, 3 runs (40 atoms, 60 k-points, spin-polarised): from 84 s (bands at 27 k-points) to 2.7 min (bands at 54 k-points) on 16 vCPUs (AMD EPYC), summing to 6.5 min.", "PBEsol+U DFPT permittivity and Born charges with their ground state (40 atoms, 36 k-points, spin-polarised): 1.7 h on 32 vCPUs (Intel Xeon).", "phono3py and FourPhonon, phonon Boltzmann transport with three-phonon scattering and randomly sampled four-phonon processes, after a fit of force constants to given forces (20 atoms, 385 three-phonon q-points): 3.8 min on 16 vCPUs (AMD EPYC).", "Together these used 106 vCPU-hours."]}}